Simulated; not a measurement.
{"formula": "CoU2S5", "space_group": "C2/c", "property": "magnetic ground state among collinear orders", "method": {"name": "r²SCAN", "program": "dft", "known_error": "On compounds of Ce, Yb and the actinides in our tests, it told rightly whether a magnet has a net moment or is an antiferromagnet in 29 of 41, and gave moments to 30 of 43 that have no magnetic order."}, "notes": ["The moments are spins alone, and a site's is that within a sphere whose radius is about 0.4 of its atom's shortest bond.", "A label such as S1 counts that element's sites, in the structure's order.", "The values with spin–orbit coupling rest on a further run, with no atom moved and the spins started along c. All the others leave it out.", "The polarisation is averaged over about 0.1 eV.", "A partly filled 5f shell has several states in r²SCAN, and a calculation can end in one that is up to 0.1 eV per atom above the lowest, with another gap and another ranking of the magnetic orders.", "The moments on uranium are the spins alone, without the orbital moment, which opposes the spin and is usually as large or larger. The real moments on uranium, and their order, may be quite different, or they may vanish.", "r²SCAN can give a metal moments that are too large, or that the real one lacks, and can choose the wrong order."], "caution": "Some of these results are doubtful; see the notes after them.", "values": {"magnetic_order": "ferromagnetic", "kind_of_order_is_decided_in_this_method": true, "net_moment_μB_per_formula_unit": 5.0, "magnetisation_T": 0.37, "site_moments_μB": {"Co": 1.16, "U": 1.87, "S1": -0.06, "S2": -0.08, "S3": -0.06}, "spin_polarisation_at_fermi_level_percent": 100, "whole_band_gap_of_the_insulating_spin_eV": 1.48, "with_spin_orbit": {"sizes_of_spin_moments_μB": {"Co": 1.19, "U": 1.74}, "net_spin_moment_μB_per_formula_unit": 4.8}, "without_it_on_the_same_k_points": {"sizes_of_spin_moments_μB": {"Co": 1.15, "U": 1.87}, "net_spin_moment_μB_per_formula_unit": 5.0}, "list_of_orders": [{"order": "parallel spins", "energy_meV_per_magnetic_atom": 0}, {"order": "spins opposed in none of the Co–U pairs at 3.37 Å, none at 3.60 Å, all of the U–U pairs at 4.15 Å, none of the Co–Co pairs at 4.67 Å, none of the U–U pairs at 5.01 Å and all of the Co–U pairs at 5.25 Å", "energy_meV_per_magnetic_atom": 8.4}, {"order": "spins opposed in none of the Co–U pairs at 3.37 Å, half at 3.60 Å, half of the U–U pairs at 4.15 Å, half of the Co–Co pairs at 4.67 Å, half of the U–U pairs at 5.01 Å and none of the Co–U pairs at 5.25 Å", "energy_meV_per_magnetic_atom": 21}, {"order": "Co opposed to U (spins opposed in all of the Co–U pairs at 3.37 Å, all at 3.60 Å, none of the U–U pairs at 4.15 Å, none of the Co–Co pairs at 4.67 Å, none of the U–U pairs at 5.01 Å and all of the Co–U pairs at 5.25 Å)", "energy_meV_per_magnetic_atom": 22}, {"order": "spins opposed in none of the Co–U pairs at 3.37 Å, all at 3.60 Å, none of the U–U pairs at 4.15 Å, all of the Co–Co pairs at 4.67 Å, all of the U–U pairs at 5.01 Å and all of the Co–U pairs at 5.25 Å", "energy_meV_per_magnetic_atom": 30}]}, "structure": {"cell": {"a": 14.76, "b": 6.123, "c": 7.058, "beta": 97.91}, "sites": [["Co", "4c", 0.25, 0.25, 0], ["U", "8f", 0.1087, 0.2091, 0.5832], ["S", "4e", 0, 0.0887, 0.25], ["S", "8f", 0.0966, 0.3781, 0.9277], ["S", "8f", 0.2218, 0.0689, 0.3192]], "relaxed_in": "r²SCAN", "starting_structure": "a calculated one from the Materials Project"}, "ground_state": {"method": "r²SCAN", "program": "dft", "energy_above_hull_meV_per_atom": 31}, "notes_on_the_results": {"notes": ["By their coarse meshes of k-points, the list's energies can be several meV off.", "The pairs that S bridges at over 140° are Co–S–Co at 4.67 Å (142°); Co–S–U at 5.25 Å (140°); and U–S–U at 5.32 Å (149°) and 5.44 Å (151°).", "This is the lowest state found from 17 collinear starts. The list's distances and energies, per Co or U atom, are from rougher runs with fewer k-points, on the structure relaxed from parallel spins. With the two compared states relaxed and with the full k-points, the best other state lies 8.1 meV per Co or U atom higher. The list leaves out further states, from +23 up.", "It is a half-metal, with its gap in the minority spin. r²SCAN puts the filled 5f levels of uranium too high and the empty ones too low, which can close a gap, and then makes its magnetic order and spin polarisation unreliable.", "The ground state's bands, in r²SCAN, touch or overlap only slightly, and that functional can close a real gap.", "Spin–orbit coupling takes the ground state's density of states at the Fermi level from 0.17 to 0.25 per eV per atom."]}}